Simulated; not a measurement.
{"formula": "Y4S3", "space_group": "R-3m", "property": "electric field gradients and quadrupole couplings", "method": {"name": "r²SCAN+rVV10", "program": "dft", "known_error": "In our tests on 74 crystals, 83 quadrupole couplings of various elements lay typically 10% from the measured ones, and within 25% four times in five, though small ones can be far off."}, "notes": ["The gradients are for atoms at rest. Vzz is the tensor's principal value of largest size. A coupling is the size of eQVzz/h, for the isotope's tabulated quadrupole moment Q (Stone, IAEA, INDC(NDS)-0833, 2021). A site's number counts its element's sites in the structure's order."], "caution": "Some of these results are doubtful; see the notes after them.", "values": {"sites": {"Y1": {"Vzz_1e21_V_per_m2": -2.25, "asymmetry": 0.0}, "Y2": {"Vzz_1e21_V_per_m2": -0.38, "asymmetry": 0.0}, "S1": {"Vzz_1e21_V_per_m2": 0.43, "asymmetry": 0.0, "Vzz_axis": "along c", "isotope": "33S", "quadrupole_coupling_size_MHz": 0.719, "highest_NQR_line_MHz": 0.359}, "S2": {"Vzz_1e21_V_per_m2": 0.59, "asymmetry": 0.0, "Vzz_axis": "along c", "isotope": "33S", "quadrupole_coupling_size_MHz": 0.992, "highest_NQR_line_MHz": 0.496}}}, "structure": {"cell": {"a": 3.835, "c": 37.969}, "sites": [["Y", "6c", 0, 0, 0.128], ["Y", "6c", 0, 0, 0.378], ["S", "3a", 0, 0, 0], ["S", "6c", 0, 0, 0.2479]], "relaxed_in": "r²SCAN+rVV10", "starting_structure": "a calculated one from the Alexandria database"}, "ground_state": {"method": "r²SCAN+rVV10", "program": "dft", "energy_above_hull_meV_per_atom": 19, "magnetic_order": "none"}, "notes_on_the_results": {"notes": ["By Löwdin's projections, S1's p orbital along the axis of Vzz holds 1.58 electrons, and the two across it 1.59 each on average; S2's p orbital along the axis of Vzz holds 1.55 electrons, and the two across it 1.56 each on average. These counts move charge from anions to cations, so they compare only between sites with like neighbours, and to about 0.03 electron. In our tests an imbalance of under 0.2 electron followed the gradient poorly.", "At Y1 and Y2, a coarser mesh of k-points may change the gradient by up to a quarter, or by 0.04 × 10²¹ V/m² where it is small.", "The remaining notes are on the crystal's structure and ground state.", "Another structure of this formula, one built by analogy with a form of Dy₂Y₂S₃, in space group C2/m, lies 17 meV per atom below the crystal."]}, "run_times": {"this_property": ["r²SCAN+rVV10 single point with electric field gradients, 2 runs (7 atoms): 9 s (1,352 k-points) and 10 s (2,646 k-points) on 16 vCPUs (AMD EPYC).", "r²SCAN+rVV10 single point (7 atoms, 675 k-points): 19 s on 4 vCPUs (AMD EPYC).", "Together these used 6.3 vCPU-minutes."]}}